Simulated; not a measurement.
{"formula": "La2AlGe", "space_group": "Amm2", "property": "magnetic ground state among collinear orders", "method": {"name": "r²SCAN", "program": "dft", "known_error": "On metals with no moment on V to Ni or in an f shell in our tests, it told rightly whether a magnet has a net moment or is an antiferromagnet in 4 of 7, gave moments to 7 of 18 that have no magnetic order, and made weak magnets' moments several times too large. Its competing phases and elements may have used any of our builds. Put on one zero, their energies agreed within 0.13 meV per atom in nine of ten, but about one magnetic run in fifty ended in another state."}, "notes": ["The moments are spins alone, and a site's is that within a sphere whose radius is about 0.4 of its atom's shortest bond.", "A label such as La1 counts that element's sites, in the structure's order."], "caution": "Some of these results are doubtful; see the notes after them.", "values": {"magnetic_order": "antiferromagnetic", "kind_of_order_is_decided_in_this_method": true, "net_moment_μB_per_formula_unit": 0.0, "site_moments_μB": {"La1": [0.09, -0.09], "La2": [0.06, -0.06], "Ge": [0.01, -0.01]}, "list_of_orders": [{"order": "the ground state's order (spins opposed in all of the La1–La2 pairs at 3.92 Å and half at 4.00 Å)", "energy_meV_per_magnetic_atom": -3.5}, {"order": "spins opposed in none of the La1–La2 pairs at 3.92 Å and half at 4.00 Å", "energy_meV_per_magnetic_atom": -2.7}, {"order": "parallel spins", "energy_meV_per_magnetic_atom": 0}, {"order": "spins opposed in all of the La1–La2 pairs at 3.92 Å and none at 4.00 Å", "energy_meV_per_magnetic_atom": 1.6}]}, "structure": {"cell": {"a": 4.195, "b": 4.594, "c": 11.668}, "sites": [["La", "2a", 0, 0, 0], ["La", "2b", 0.5, 0, 0.2868], ["Al", "2a", 0, 0, 0.7078], ["Ge", "2b", 0.5, 0, 0.5731]], "relaxed_in": "r²SCAN", "starting_structure": "a calculated one from the Materials Project"}, "ground_state": {"method": "r²SCAN", "program": "dft", "energy_above_hull_meV_per_atom": 31}, "notes_on_the_results": {"notes": ["By their coarse meshes of k-points, the list's energies can be several meV off.", "Spins are opposed in all of the La1–La2 pairs at 3.95 Å and in half at 3.98 Å. Each spin is spread over several atoms or lies between them. The spin density's absolute value adds up to 0.90 μB per formula unit, and the moments within atomic spheres, without their signs, to 0.15. The state that counts as parallel spins has a net moment of 1.03 μB per formula unit. DFT often gives a metal weak moments that the real one lacks, so this one's may not be real.", "This is the lowest state found from 16 collinear starts. The list's distances and energies, per La, are from rougher runs with fewer k-points, on the structure relaxed from parallel spins. With the two compared states relaxed and with the full k-points, this state lies 4.1 meV per La below parallel spins. The list leaves out the starts that lost their opposed spins, or that were compared only on other k-points.", "Another opposed order of its spins, which wasn't relaxed, may lie as low, and would have somewhat different moments and bands."]}}